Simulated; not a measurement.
{"formula": "VFeCo4Ga2", "space_group": "R-3m", "property": "magnetic moments under pressure", "method": {"name": "r²SCAN, from cells of slightly less and more volume with the shape and atoms relaxed, at 0 K", "program": "dft", "known_error": "In our tests of r²SCAN on three strongly magnetic metals, the net moment's fall with pressure was within 12% of the measured one in two of them, but three times too small in YFe₂, and in 29 crystals whose d ln m/d ln V was 1 or more, another meta-GGA found no magnetic order in half, and typically differed by a factor of two in the rest."}, "notes": ["The remaining notes are on the crystal's structure and ground state.", "r²SCAN puts the magnetic metals Cr, Fe and Co too low in energy beside many of their compounds, so one that has been made can seem unstable, most of all where that element is among its competing phases.", "r²SCAN can give a metal moments that are too large, or that the real one lacks, and can choose the wrong order."], "caution": "The crystal's structure or ground state is in some doubt; see the notes after the results.", "values": {"log_moment_slope_with_log_volume": 0.8, "hydrostatic_bulk_modulus_GPa": 195}, "structure": {"cell": {"a": 4.047, "c": 19.727}, "sites": [["V", "3a", 0, 0, 0], ["Fe", "3b", 0, 0, 0.5], ["Co", "6c", 0, 0, 0.1242], ["Co", "6c", 0, 0, 0.3727], ["Ga", "6c", 0, 0, 0.2496]], "relaxed_in": "r²SCAN", "starting_structure": "a calculated one from the Materials Project"}, "ground_state": {"method": "r²SCAN", "program": "dft", "energy_above_hull_meV_per_atom": 7, "magnetic_order": "antiferromagnetic", "kind_of_order_is_decided_in_this_method": false}, "notes_on_the_results": {"notes": ["With 2% less and more volume (steps of 0.02 in ln V), and the shape and atoms relaxed, in the same magnetic order, the pressure changes by +4.09 and −3.72 GPa, which is a bulk modulus of 195 GPa. Each 1% of volume changes a by 0.34% and c by 0.33%.", "The integral of the spin density's size, which is 1.18 μB per atom, changes by −1.59% when squeezed and by +1.61% when stretched, so d ln m/d ln V is 0.80.", "The remaining notes are on the crystal's structure and ground state.", "The magnetic order is undecided, since the lowest states are too close to rank with confidence."]}, "run_times": {"this_property": ["r²SCAN relaxation in a fixed cell, 5 runs (16 atoms, 432 k-points, spin-polarised): from 23 s (1 step) to 37 s (3 steps) on 16 vCPUs (AMD EPYC), summing to 2.6 min."]}}